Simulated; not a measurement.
{"formula": "LiAuI3", "space_group": "P-1", "property": "relaxed structure and formation energy", "method": {"name": "r²SCAN+rVV10", "program": "our DFT code"}, "notes": ["The values with spin–orbit coupling rest on a further run, with no atom moved. All the others leave it out. In our tests on six compounds, our DFT code and VASP differed by 0.01 eV per atom on average in the coupling's effect on the formation energy.", "The hull is built from a list of measured and predicted phases of these elements, in the same method. Most of those were relaxed by a learned potential and then loosely by DFT, which in a few left the potential's cell as it was.", "In our tests the cohesive energies of 22 transition metals missed by 0.4 eV per atom on average, and a compound carries its elements' errors in proportion.", "A label such as I1 counts that element's sites, in the structure's order.", "The formation energy is relative to bcc Li, fcc Au and solid I₂."], "caution": "Some of these results are doubtful; see the notes after them.", "values": {"formation_energy_eV_per_atom": -0.522, "energy_above_hull_meV_per_atom": 63, "cohesive_energy_eV_per_atom": 2.48, "band_gap_eV": 0.95, "gap_is_direct": false, "least_direct_gap_eV": 0.99, "density_g_per_cm3": 5.81, "volume_Å3_per_atom": 33.39, "magnetic_order": "none", "formation_energy_with_spin_orbit_eV_per_atom": -0.502, "band_gap_with_spin_orbit_eV": 0.89, "least_direct_gap_with_spin_orbit_eV": 0.94, "dimensions_of_bonding": 3, "is_polar": false, "nearest_neighbours_Å": {"Au–I": 2.61, "Li–I": 2.86}, "neighbours": {"Li": "5 I at 2.86 to 3.00 Å and 2 Au at 2.92 and 3.33 Å", "Au": "5 I (3 at 2.61 to 2.87 and 2 at 3.32 to 3.62 Å) and 2 Li at 2.92 and 3.33 Å [1 more I at 4.17 Å]", "I1": "1 Au at 2.87 Å, 1 Li at 2.90 Å and 1 I at 2.92 Å", "I2": "2 Au at 2.61 and 3.62 Å and 2 Li at 2.86 and 2.97 Å", "I3": "2 Au at 2.62 and 3.32 Å and 2 Li at 2.98 and 3.00 Å"}, "shortest_distances_of_other_pairs_Å": {"Li–Li": 3.53}, "lowest_mixture_of_other_formulas": [{"formula": "LiAuI4", "space_group": "P2_1/c", "share_of_atoms": 0.8, "formation_energy_eV_per_atom": -0.503, "structure_is_from": "the Materials Project"}, {"formula": "LiI", "space_group": "Fm-3m", "share_of_atoms": 0.133, "formation_energy_eV_per_atom": -1.365, "structure_is_from": "the Materials Project"}, {"formula": "Au", "share_of_atoms": 0.067}], "energy_above_that_mixture_meV_per_atom": 63}, "structure": {"cell": {"a": 7.129, "b": 7.131, "c": 7.683, "alpha": 82.28, "beta": 71.56, "gamma": 64.32}, "sites": [["Li", "2i", 0.2336, 0.3159, 0.0582], ["Au", "2i", 0.2953, 0.8246, 0.0611], ["I", "2i", 0.1027, 0.6054, 0.3501], ["I", "2i", 0.1865, 0.6919, 0.824], ["I", "2i", 0.4535, 0.9426, 0.2698]], "relaxed_in": "r²SCAN+rVV10", "before_relaxation": {"source": "a calculated one from the Alexandria database", "space_group": "P-1", "cell": {"a": 7.345, "b": 7.403, "c": 8.193, "alpha": 84.32, "beta": 70.21, "gamma": 66.49}, "sites": [["Li", "2i", 0.243, 0.2959, 0.0554], ["Au", "2i", 0.2852, 0.8123, 0.0738], ["I", "2i", 0.0922, 0.5933, 0.3485], ["I", "2i", 0.1882, 0.6651, 0.8534], ["I", "2i", 0.4295, 0.9571, 0.2591]]}}, "notes_on_the_results": {"notes": ["DFT reaches this structure both by itself and after a learned potential has taken the relaxation's first steps. No distortion of lower symmetry was looked for, except any that an order of spins or orbitals brings, so the crystal may be unstable against one.", "Through its 5 I, Li shares a face with 1 Au, edges with 2 Li and 2 Au, and corners with 2 Au. Through its 5 I, Au shares a face with 1 Li, edges with 2 Li and 2 Au, and corners with 2 Li.", "Another structure of this formula, one built by analogy with a form of KAuI₃, in space group P2_1/c, lies 10 meV per atom below the crystal. That structure has a formation energy of −0.531 eV per atom and 35.1 Å³ per atom, and is listed with 20 atoms in its primitive cell. On its own mesh of k-points, that structure's gap is 0.2 eV in r²SCAN+rVV10 (a full calculation, which looks between those k-points, may find it up to 1 eV narrower, or closed).", "No moments survive from a start with parallel spins.", "The band gap is indirect, from a point near k = (0.38, −0.15, 0.21) to a point near k = (0.39, 0.08, 0.42). At their nearest, the two edges' k-points lie 0.28 Å⁻¹ apart. The least direct gap lies at a point near k = (0.44, −0.07, 0.36). Here k is in the reciprocal axes of the conventional cell.", "In our tests on compounds of Rh, Ir, Pd, Pt or Au with oxygen or a halogen, so narrow a gap in r²SCAN+rVV10 was typically 45 to 65% narrower than HSE06's, which may itself be too wide."], "on_the_method": {"known_error": "On compounds with a large volume per atom in our tests, it missed measured formation enthalpies by 0.06 eV per atom and volumes by 1.7% on average. Its competing phases and elements may have used any of our builds. Put on one zero, their energies agreed within 0.13 meV per atom in nine of ten, but about one magnetic run in fifty ended in another state."}}, "run_times": {"relaxation_and_ground_state": ["The learned potential PET-MAD, first guess at the structure, which DFT may not use (10 atoms): 9 s on 4 vCPUs (AMD EPYC).", "Our DFT code, r²SCAN+rVV10 single point, 3 runs (10 atoms): from 10 s (3×3×3 k-mesh, spin-polarised) to 12 s (140 k-points) on 16 vCPUs (Intel Xeon), summing to 34 s.", "Our DFT code, r²SCAN+rVV10 single point (10 atoms, 48 k-points): 22 s on 4 vCPUs (Intel Xeon).", "Our DFT code, r²SCAN+rVV10 relaxation, 3 runs (10 atoms): from 9 s (3×3×3 k-mesh, 2 steps) to 62 s (60 k-points, 11 steps) on 16 vCPUs (Intel Xeon), summing to 82 s.", "Our DFT code, r²SCAN+rVV10 single point with band energies, 3 runs (10 atoms, 80 k-points): from 6 s (bands at 15 k-points) to 24 s (bands at 97 k-points) on 16 vCPUs, summing to 49 s.", "Our DFT code, r²SCAN+rVV10+SOC single point with band energies (10 atoms, 48 k-points, bands at 16 k-points): 23 s on 16 vCPUs (Intel Xeon).", "Together these used 52 vCPU-minutes."]}}